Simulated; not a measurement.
{"formula": "KAlH2", "space_group": "Cmcm", "property": "relaxed structure and formation energy", "method": {"name": "r²SCAN", "program": "dft", "known_error": "On compounds other than oxides and halides in our tests, it missed measured formation enthalpies by 0.06 eV per atom and volumes by 1.6% on average. Its competing phases and elements may have used any of our builds. Put on one zero, their energies agreed within 0.13 meV per atom in nine of ten, but about one magnetic run in fifty ended in another state."}, "notes": ["A learned potential took the relaxation's first steps, and DFT finished it. No distortion of lower symmetry was looked for, except any that an order of spins or orbitals brings, so the crystal may be unstable against one.", "The hull is built from a list of measured and predicted phases of these elements, in the same method. Most of those were relaxed by a learned potential and then loosely by DFT, which in a few left the potential's cell as it was.", "The formation energy leaves out zero-point energy, which matters with so much hydrogen.", "The formation energy is relative to bcc K, fcc Al and H₂ molecules.", "Our list of phases has no other structure of this formula, so none was compared.", "The gap in r²SCAN is typically 20 to 30% too narrow, by our tests."], "values": {"formation_energy_eV_per_atom": -0.252, "energy_above_hull_meV_per_atom": 10, "cohesive_energy_eV_per_atom": 2.53, "band_gap_eV": 1.4, "gap_is_direct": true, "least_direct_gap_eV": 1.4, "density_g_per_cm3": 1.46, "volume_Å3_per_atom": 19.3, "magnetic_order": "none", "dimensions_of_bonding": 3, "is_polar": false, "nearest_neighbours_Å": {"Al–H": 1.67, "K–H": 2.76}, "neighbours": {"K": "6 H (4 at 2.76 and 2 at 2.79 Å)", "Al": "2 H at 1.67 Å (99° apart) and 2 Al at 2.67 Å (Al–Al–Al 123°)", "H": "1 Al at 1.67 Å and 3 K (2 at 2.76 and 1 at 2.79 Å)"}, "shortest_distances_of_other_pairs_Å": {"K–Al": 3.58}, "lowest_mixture_of_other_formulas": [{"formula": "K3AlH6", "space_group": "I4/m", "share_of_atoms": 0.833, "formation_energy_eV_per_atom": -0.314, "structure_is_by_analogy": true}, {"formula": "Al", "share_of_atoms": 0.167}], "energy_above_that_mixture_meV_per_atom": 10}, "structure": {"cell": {"a": 5.435, "b": 12.145, "c": 4.678}, "sites": [["K", "4c", 0, 0.1527, 0.25], ["Al", "4c", 0, 0.4472, 0.25], ["H", "8g", 0.2327, 0.3575, 0.25]], "relaxed_in": "r²SCAN", "before_relaxation": {"source": "a calculated one from the Open Quantum Materials Database", "space_group": "Cmcm", "cell": {"a": 5.371, "b": 12.097, "c": 4.646}, "sites": [["K", "4c", 0, 0.1533, 0.25], ["Al", "4c", 0, 0.4473, 0.25], ["H", "8g", 0.2363, 0.357, 0.25]]}}, "notes_on_the_results": {"notes": ["The relaxed crystal is itself among the listed phases, one from OQMD.", "No moments survive from a start with parallel spins.", "The band gap is direct, at Γ."]}, "run_times": {"relaxation_and_ground_state": ["The learned potential PET-MAD, first guess at the structure, which DFT may not use (8 atoms): 12 s on 4 vCPUs (AMD EPYC).", "r²SCAN single point, 2 runs (8 atoms): 4 s (240 k-points) and 7 s (75 k-points, spin-polarised) on 4 vCPUs.", "r²SCAN relaxation (8 atoms, 75 k-points, 6 steps): 4 s on 4 vCPUs (AMD EPYC 9R45).", "r²SCAN single point with band energies, 2 runs (8 atoms, 75 k-points): 4 s (bands at 8 k-points) and 6 s (bands at 83 k-points) on 4 vCPUs.", "Together these used 2.5 vCPU-minutes."]}}